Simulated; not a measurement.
{"subject": "Segregation of S in place of W to the coincidence interface of tetragonal WSi2(110) with Si-terminated 3C-SiC(111)", "series": ["Guests in place of W at the coincidence interface of tetragonal WSi2(110) with Si-terminated 3C-SiC(111), in which the guest changes", "S in place of W at the interfaces of WSi2 (C11b), in which the other material or the faces that meet changes"], "method": "Plane-wave PAW r²SCAN, at a cutoff of 390 eV, with no spin–orbit coupling, zero-point energy or entropy. The periodic cell has 144 sites and one guest for every 0.71 nm² of the interface, 9.0 Å from its images. Its size is fixed, and its second interface, whose atoms are held, is 13.6 Å away across the WSi2. The learned potential PET-MAD proposed forms at the interface from 39 starts. r²SCAN relaxed 3 of those forms, mostly the likeliest to be lowest. The perfect crystal, in a cell of 81 sites, was searched likewise. Throughout, the perfect crystal included, the guest replaces one W atom. It may prefer another sort of site, which isn't compared here. A guest beside a vacancy wasn't tried, and a large one may lie lower there. Nor was it tried on the sites of the SiC or inside that, where it may lie lower. Relaxations ran to 0.015 eV/Å, looser than the program's default, on 6 k-points with a Gaussian smearing of 0.25 eV. Each energy is a single point on 35 k-points, at a smearing of 0.15 eV, with a search for lower electronic states, extrapolated to no smearing. In those the program solves a few k-points and interpolates to the rest, which isn't its default, and the search's trials take a coarser mesh. The other cells' meshes are about as dense. The other methods are such single points on r²SCAN's lowest structures, scaled to their own volume of WSi2: PBEsol (390 eV, lengths × 0.9988) and RPBE (390 eV, lengths × 1.011). Neighbours are an element's atoms up to 1.25 times as far as its nearest. A segregation energy is a form's energy less that of the guest's lowest form in the perfect crystal, so a negative one means that the interface binds it. The perfect crystal's lowest form was also relaxed in r²SCAN in a cell of 432 sites. That changes its lowest energy by -0.04 eV in r²SCAN, -0.03 eV in PBEsol and -0.03 eV in RPBE, and the segregation energies count from there. Whether the guest would dissolve or precipitate isn't tested.", "known_errors": "In our tests on 6 cases at interfaces, twice the area moved the lowest segregation energy by 0.04 eV on average (8% of the mean size, and at most 0.11 eV), and the change in the work of separation by 0.07 eV on average (8% of the mean size, and at most 0.18 eV). Harder searches on other potentials found a form over 0.05 eV lower, in the bulk or at the interface, in none of 20 random cases, and on the faces in 4 of 20. None of those tests had a compound wire or SiO2. In MoSi2 and WSi2 a defect's energy can converge slowly with the cell's size. So a weak binding's sign may differ at a lower coverage. ", "lab_check": "Too few measurements could be compared to pass or fail our segregation energies at interfaces. Against the only one, a loosely measured enthalpy at Al's interface with Al₂O₃, r²SCAN bound the guest too weakly, by 57% of the measured size.", "clean_interface": {"method": "r²SCAN", "surface_cells_of_wire_and_partner": [4, 9], "angle_between_their_shortest_lattice_vectors_deg": 0.2, "wire_strain_percent": 0, "partner_principal_strains_percent": [-1.7, -2.5], "wire_thickness_A": 13.6, "partner_thickness_A": 10.5, "wire_atoms_in_a_full_layer": 12, "wire_atoms_added_at_the_interface": 0, "wires_outer_layers": [{"atoms": 12, "spacing_from_the_partners_first_layer_A": 2.44}], "pairs_across_the_interface": {"Si-C": {"shortest_A": 3.12}, "Si-Si": {"shortest_A": 2.34, "within_2.66_A": {"pairs_per_nm2": 2.8, "mean_A": 2.35}}, "W-C": {"shortest_A": 3.35}, "W-Si": {"shortest_A": 2.52, "within_3.28_A": {"pairs_per_nm2": 9.9, "mean_A": 2.79}}}, "work_of_separation_J_m2": 3.45, "work_of_parting_one_layer_within_the_wire_J_m2": 3.96, "found_by": "learned potentials' searches over translations and the number of the wire's formula units, with the lowest forms relaxed in r²SCAN. The orientation and termination were chosen, and the interface was kept sharp."}, "in_the_perfect_crystal": [{"form": "in place of W", "r²SCAN": {"site_without_the_guest": {"neighbours": "10 Si at a mean 2.61 Å and 4 W at a mean 3.21 Å", "Voronoi_volume_A3": 13.4}, "guest_off_that_site_A": 0.83, "guest_to_neighbours_A": {"Si": [2.07, 2.37, 2.37, 2.38, 2.38]}, "guest_Voronoi_volume_A3": 13.5, "largest_move_of_the_host_A": 0.29, "guest_Bader_charge_e": -1.6}}], "at_the_interface": [{"form": "in place of W, 0.7 Å from the plane (the roomiest site)", "such_places_per_nm2": 2.82, "r²SCAN": {"site_without_the_guest": {"neighbours": "10 Si at a mean 2.65 Å, 2 W at a mean 3.21 Å and 3 C at a mean 3.72 Å", "Voronoi_volume_A3": 14.1}, "guest_off_that_site_A": 1.12, "guest_to_neighbours_A": {"Si": [2.17, 2.2, 2.23], "C": [2.91, 3.23, 3.32]}, "guest_Voronoi_volume_A3": 15.6, "largest_move_of_the_host_A": 0.4, "guest_Bader_charge_e": -1.58, "segregation_energy_eV": -4.01}}, {"form": "in place of W, 0.6 Å from the plane", "such_places_per_nm2": 1.41, "r²SCAN": {"site_without_the_guest": {"neighbours": "10 Si at a mean 2.65 Å, 2 W at a mean 3.21 Å and 3 C at a mean 3.72 Å", "Voronoi_volume_A3": 14.0}, "guest_off_that_site_A": 1.21, "guest_to_neighbours_A": {"Si": [2.12, 2.21, 2.21], "C": [2.93, 3.13, 3.28]}, "guest_Voronoi_volume_A3": 15.7, "largest_move_of_the_host_A": 0.34, "guest_Bader_charge_e": -1.6, "segregation_energy_eV": -3.18}}, {"form": "in place of W, 0.8 Å from the plane (the tightest site)", "such_places_per_nm2": 1.41, "r²SCAN": {"site_without_the_guest": {"neighbours": "9 Si at a mean 2.57 Å and 2 W at a mean 3.11 Å", "Voronoi_volume_A3": 13.3}, "guest_off_that_site_A": 0.91, "guest_to_neighbours_A": {"Si": [2.18, 2.22, 2.34], "C": [3.01, 3.15, 3.4]}, "guest_Voronoi_volume_A3": 15.8, "largest_move_of_the_host_A": 0.3, "guest_Bader_charge_e": -1.51, "segregation_energy_eV": -2.67}}], "lowest_form": {"segregation_energy_eV": {"r²SCAN": -4.01, "PBEsol": -3.35, "RPBE": -3.41}, "agreement": "The methods agree on the sign. In r²SCAN, PBEsol and RPBE the interface binds the guest. They span 0.66 eV, or 16% of the largest."}, "cohesion": {"method": "The cell is parted between its two materials by 13 Å of vacuum, with a dipole correction, and relaxed. The change in the work of separation is the guest's energy on the faces less that in its lowest form at the interface (Rice and Wang's measure), so a positive one strengthens it and a negative one embrittles it. This is ideal brittle parting, with no plasticity, and it matters only as far as the guest gathers there. r²SCAN relaxed 4 forms on the faces, all but one from the potential. The two materials stay joined at the cell's second interface.", "lab_check": "This sort missed its lab check, of the sign of a guest's effect on adhesion. With the guest in the lowest form that counted on either face, r²SCAN (in some cases r²SCAN+rVV10) had the right sign in 12 of 13 cases where it lowers a measured adhesion, and in 6 of 11 where it raises one (3 of 11 before we found values on oxides' faces unsound, and stopped counting them). With the guest kept on the wire's face those were 9 of 13 and 9 of 11. Most of the measurements are loose, and a bare face can be far more reactive than a real one.", "doubts": ["Some of these results are doubtful; see the notes after them."], "with_the_guest_on_the_face_of_the_wire": {"form": "1.6 Å beyond the outermost plane of the face of WSi2, with one W site left empty 3.2 Å away", "r²SCAN": {"site_without_the_guest": {"neighbours": "8 Si at a mean 2.59 Å and 2 W at a mean 3.15 Å"}, "guest_off_that_site_A": 3.19, "guest_to_neighbours_A": {"Si": [2.21, 2.21], "W": [2.62]}, "largest_move_of_the_host_A": 0.14, "guest_Bader_charge_e": -1.29, "change_in_work_function_eV": 0.24, "segregation_energy_eV": -6.63}, "change_in_work_of_separation_eV_per_guest": {"r²SCAN": -2.61, "PBEsol": -2.67, "RPBE": -2.66}, "at_this_coverage": {"r²SCAN": {"J_m2": -0.59, "percent_of_the_clean_work": -17.1}}, "agreement": "The methods agree on the sign. In r²SCAN, PBEsol and RPBE it lowers the work of this parting, which isn't the easiest. They span 0.06 eV, or 2% of the largest."}, "with_the_guest_on_the_face_of_the_other_material": {"form": "1.7 Å beyond the outermost plane of the face of SiC, with one W site left empty on the other face", "r²SCAN": {"site_without_the_guest": {"neighbours": "8 Si at a mean 2.59 Å and 2 W at a mean 3.15 Å"}, "guest_to_neighbours_A": {"Si": [2.37, 2.38, 2.39], "C": [2.98, 2.98, 2.98]}, "largest_move_of_the_host_A": 0.16, "guest_Bader_charge_e": -1.21, "change_in_work_function_eV": -1.16, "segregation_energy_eV": -6.9}, "change_in_work_of_separation_eV_per_guest": {"r²SCAN": -2.88, "PBEsol": -3.29, "RPBE": -3.11}, "at_this_coverage": {"r²SCAN": {"J_m2": -0.65, "percent_of_the_clean_work": -18.9}}, "agreement": "The methods agree on the sign. In r²SCAN, PBEsol and RPBE it lowers the work of separation of the interface. They span 0.41 eV, or 12% of the largest."}, "notes_on_the_results": {"doubts": ["In r²SCAN, PBEsol and RPBE, on the faces, the cell without the guest is magnetic, and the guest can change its moments."]}}, "structure": {"about": "The lowest form at the interface, relaxed in r²SCAN, in Å, from the guest outwards. The interface is normal to z.", "cell": [[9.029, 0.0, 0.0], [4.459, 7.851, 0.0], [-0.456, -0.265, 24.148]], "atoms": "S 0.00 0.00 0.00; Si 0.50 0.08 2.11; Si 1.67 1.35 -0.47; Si 1.51 -1.48 -0.69; C -1.04 -0.75 2.61; Si -1.02 2.71 -0.41; Si 0.16 0.54 -2.91; Si -0.93 -2.81 -0.38; Si -2.52 0.20 1.93; C 0.52 1.84 2.61; Si -3.08 0.99 -0.40; C 2.03 -0.83 2.49; Si -0.97 -2.50 2.00; Si -1.98 -0.72 -2.69; Si -1.00 2.67 1.96; W 0.21 -2.06 -2.89; Si -3.20 -1.46 -0.64; W 3.62 -0.09 -0.77; Si 1.98 -2.63 1.86; Si 2.45 -0.73 -2.89; Si 1.98 2.75 1.87; W -2.05 1.87 -2.78; Si 3.53 0.07 1.77; W 1.31 3.79 -0.63; C -2.51 1.88 2.65; W 2.43 1.86 -2.87; Si 0.19 3.16 -2.78; C 0.51 -3.38 2.68; Si 3.75 2.52 -0.66; C 3.53 1.85 2.45; Si -1.00 -0.79 4.50; C -3.99 -0.79 2.50; Si -2.03 -3.36 -2.82; Si 0.51 1.82 4.48; Si 2.04 -0.82 4.41; C -2.46 -3.39 2.62; Si 2.49 -3.36 -2.83; Si -3.95 -2.57 1.89; W -0.93 -0.06 -5.13; C -1.00 0.95 5.14; C 0.53 -1.66 5.10; Si 1.32 1.25 -5.12; Si -2.50 1.84 4.50; Si 1.32 -1.38 -5.13; C 2.03 0.93 5.04; W -4.28 -2.05 -2.88; Si 4.75 0.57 -2.86; Si 0.54 -3.41 4.51; Si -0.95 2.55 -5.09; Si -0.91 -2.67 -5.11; Si 3.53 1.83 4.39; C -2.49 -1.67 5.11; Si -3.98 -0.80 4.42; Si -5.36 -2.67 -0.60; Si 5.08 2.80 1.88; Si -3.18 1.25 -5.09; Si -3.17 -1.37 -5.09; Si -2.46 -3.41 4.49; C 0.48 3.56 5.09; W 3.59 -0.06 -5.13; Si 4.71 3.20 -2.83; C -4.00 0.94 5.09; W 1.30 3.86 -5.12; Si 3.56 2.55 -5.11; C -2.51 3.57 5.14; C -5.48 -3.41 2.53; W 5.82 3.92 -0.58; C 3.50 3.55 5.11; Si -1.00 0.93 7.03; Si 0.54 -1.68 6.97; Si 2.03 0.92 6.94; Si 0.17 0.61 -7.38; Si -2.47 -1.69 6.99; C 0.52 0.06 7.61; W 0.20 -2.00 -7.37; C -5.49 -1.68 5.05; Si -2.06 -0.69 -7.39; Si 2.45 -0.69 -7.39; Si 0.49 3.53 6.97; Si -5.48 -3.42 4.44; W -2.09 1.93 -7.35; Si -5.41 -2.68 -5.12; W 2.43 1.93 -7.37; Si 0.18 3.25 -7.38; C -2.49 0.03 7.68; C -0.95 -2.56 7.60; Si -3.99 0.92 7.00; C -0.99 2.67 7.68; Si -2.51 3.53 7.02; C 2.00 2.65 7.56; C 2.05 -2.58 7.60; Si -2.05 -3.31 -7.37; C 3.53 0.04 7.60; Si 2.46 -3.31 -7.38; Si 3.51 3.53 6.99; W 5.82 3.86 -5.10; Si 4.68 0.61 -7.38; W -4.31 -1.99 -7.36; C -3.98 -2.57 7.57; Si -5.48 -1.70 6.95; Si 4.68 3.24 -7.38; Si 0.54 0.04 9.48; C 5.00 2.66 7.67; W -0.96 0.00 -9.60; Si 1.31 1.29 -9.68; Si -0.92 -2.58 9.49; Si 1.30 -1.32 -9.71; Si -2.49 0.02 9.61; Si -0.97 2.61 -9.59; Si 2.01 2.63 9.43; Si -0.99 2.64 9.60; Si 2.08 -2.59 9.48; Si -0.93 -2.62 -9.71; Si 3.53 0.01 9.48; Si -3.22 1.30 -9.59; W 3.56 -0.01 -9.62; Si -3.21 -1.34 -9.66; C 2.03 -0.86 10.04; C -0.93 -0.86 10.23; C 0.57 1.77 10.18; W 1.28 3.92 -9.59; Si -3.97 -2.60 9.43; Si 3.51 2.62 -9.66; C -2.50 1.76 10.18; C 0.57 -3.43 10.23; C -2.45 -3.46 9.98; C 3.45 1.75 10.17; C -4.03 -0.91 10.17; Si 5.02 2.63 9.61; Si -5.45 -2.61 -9.68; W 5.79 3.92 -9.60; Si 0.12 0.68 -11.95; W 0.18 -1.94 -11.87; C -5.43 -3.42 10.18; Si -2.12 -0.64 -11.85; W -2.10 1.99 -11.73; Si 1.98 -0.89 11.92; Si 0.17 3.31 -11.81; W 2.40 2.00 -11.91; Si -2.51 -3.50 11.85; Si 2.42 -3.28 -11.95; Si 4.68 0.68 -11.85; W -4.33 -1.95 -11.91; Si 4.63 3.27 -11.85"}, "run_times": ["relaxations with the learned potential PET-MAD, which propose the guest's sites, 3 runs (81 to 144 atoms): 76 to 308 s each on 16 vCPUs (AMD EPYC, Intel Xeon).", "r²SCAN relaxation, 15 runs (81 to 144 atoms): 62 to 515 s each on 8 vCPUs (AMD EPYC, AMD EPYC 9755, Intel Xeon).", "r²SCAN single point, with a search for lower electronic states, in the DFT code, 4 runs (81 atoms): 194 to 377 s each on 8 vCPUs (AMD EPYC, AMD EPYC 9755).", "PBEsol stresses of the perfect crystal, for its lattice, in the DFT code (3 atoms): 22 s on 16 vCPUs (AMD EPYC).", "PBEsol single point, with a search for lower electronic states, in the DFT code, 4 runs (81 atoms): 82 to 182 s each on 8 vCPUs (AMD EPYC, AMD EPYC 9755).", "RPBE stresses of the perfect crystal, for its lattice, in the DFT code (3 atoms): 25 s on 16 vCPUs (AMD EPYC).", "RPBE single point, with a search for lower electronic states, in the DFT code, 4 runs (81 atoms): 115 to 218 s each on 8 vCPUs (AMD EPYC, AMD EPYC 9755, Intel Xeon).", "r²SCAN single point, with a search for lower electronic states, in the DFT code (144 atoms): 329 s on 16 vCPUs (Intel Xeon).", "r²SCAN single point, with a search for lower electronic states, in the DFT code, 5 runs (144 atoms): 24 to 60 s each on one H200.", "PBEsol single point, with a search for lower electronic states, in the DFT code, 4 runs (144 atoms): 15 to 45 s each on one H200.", "RPBE single point, with a search for lower electronic states, in the DFT code, 4 runs (144 atoms): 16 to 54 s each on one H200.", "r²SCAN single point, with a search for lower electronic states, in the DFT code, 3 runs (144 to 432 atoms): 51 to 93 s each on one H100.", "PBEsol single point, with a search for lower electronic states, in the DFT code, 3 runs (144 to 432 atoms): 28 to 51 s each on one H100.", "RPBE single point, with a search for lower electronic states, in the DFT code, 3 runs (144 to 432 atoms): 23 to 59 s each on one H100.", "r²SCAN relaxation (432 atoms): 21 s on one H100."]}